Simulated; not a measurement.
{"formula": "Cu2SiS3", "space_group": "Cmc2_1", "property": "spontaneous polarisation and its reversal", "method": {"name": "r²SCAN, by the Berry phase along a path from a relaxed non-polar structure, at 0 K", "program": "The DFT code, with our own scripts for that structure, the path, the branch and the barrier", "known_error": "No measurement tests this route's polarisation, but those of 22 ferroelectric phases were typically 28% from the measured ones in our tests."}, "notes": ["The polarisation by this route is the change from the reference, a non-polar structure halfway to the reversed crystal, on the one branch that the Berry phase follows over 7 points of a path from there to the crystal, which are interpolated and not relaxed. It is the charge that this route carries, and one that moves other atoms, or turns whole molecules, can give another size or the opposite sign.", "The reference was relaxed with its symmetry held, and is given with its own axes, origin and order of sites.", "The shifts of the crystal's sites run from the reference to the crystal, and are measured from the mean of the S atoms.", "The reference is the top of the path. Another route could be easier.", "The ideal field comes from the path's steepest slope of the energy against the polarisation, with the whole crystal turning over at once. Real crystals switch at far lower fields, by moving the walls between domains, if they don't break down first.", "The remaining notes are on the crystal's structure and ground state.", "r²SCAN puts Cu's and Ag's filled d levels too high, so such a compound's gap is typically 0.6 to 1.1 eV too narrow, and can close."], "caution": "Some of these results are doubtful; see the notes after them.", "values": {"spontaneous_polarisation_μC_per_cm2": null, "switching_barrier_upper_bound_meV_per_atom": 189, "polar_well_depth_upper_bound_meV_per_atom": 189, "ideal_switching_field_upper_bound_MV_per_cm": 43.3, "polarisation_by_this_route_μC_per_cm2": 63.2, "its_components_along_the_axes_μC_per_cm2": {"c": 63.2}, "quanta_between_branches_μC_per_cm2": {"c": 46.2}, "shifts_along_the_polarisation_Å": {"Cu": 0.82, "Si": 0.65, "S1": -0.13, "S2": 0.06}, "reference_band_gap_eV": 1.36, "reference_energy_above_the_crystal_meV_per_atom": 189, "reference_structure": {"space_group": "Cmcm", "cell": {"a": 11.197, "b": 6.47, "c": 6.687}, "sites": [["Cu", "8g", 0.1672, 0.1625, 0.25], ["Si", "4c", 0, 0.6645, 0.25], ["S", "4c", 0, 0.3448, 0.25], ["S", "8g", 0.1593, 0.8226, 0.25]]}}, "structure": {"cell": {"a": 10.91, "b": 6.352, "c": 6.043}, "sites": [["Cu", "8b", 0.1614, 0.1637, 0], ["Si", "4a", 0, 0.3309, 0.4711], ["S", "4a", 0, 0.3449, 0.8428], ["S", "8b", 0.1616, 0.1771, 0.3749]], "relaxed_in": "r²SCAN", "starting_structure": "a calculated one from the Materials Project"}, "ground_state": {"method": "r²SCAN", "program": "dft", "energy_above_hull_meV_per_atom": 8, "magnetic_order": "none"}, "notes_on_the_results": {"notes": ["The polarisation is given as this route's and not as the crystal's, since the route breaks covalent bonds of S and Si, and so doesn't show that a field could reverse the crystal.", "The path has a gap at every point that was calculated."]}, "run_times": {"this_property": ["r²SCAN relaxation, 2 runs (12 atoms): 19 s (36 k-points, 5 steps) and 83 s (48 k-points, 14 steps) on 4 vCPUs (AMD EPYC).", "r²SCAN relaxation (12 atoms, 180 k-points, 3 steps): 28 s on 16 vCPUs (AMD EPYC).", "r²SCAN single point with band energies, 2 runs (12 atoms, 36 k-points): 8 s (bands at 16 k-points) and 14 s (bands at 70 k-points) on 4 vCPUs (AMD EPYC).", "r²SCAN single point with Berry-phase polarisation, 7 runs (12 atoms, 6×6×6 k-mesh): 46 to 61 s each on 4 vCPUs (AMD EPYC), summing to 6.2 min.", "Together these used 40 vCPU-minutes."]}}